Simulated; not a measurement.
{"formula": "WCr", "space_group": "Pm-3m", "property": "magnetic ground state among collinear orders", "method": {"name": "r²SCAN", "program": "dft", "known_error": "On metals of V to Ni other than oxides and halides in our tests, it told rightly whether a magnet has a net moment or is an antiferromagnet in 82 of 96, made strong magnets' net moments 14% too large on average, and gave moments to 13 of 22 that have no magnetic order. Its competing phases and elements may have used any of our builds. Put on one zero, their energies agreed within 0.13 meV per atom in nine of ten, but about one magnetic run in fifty ended in another state."}, "notes": ["The moments are spins alone, and a site's is that within a sphere whose radius is about 0.4 of its atom's shortest bond.", "The values with spin–orbit coupling rest on a further run, with no atom moved and the spins started along c. All the others leave it out.", "Moments that are too large can reverse the polarisation's sign, as they do in iron.", "r²SCAN puts the magnetic metals Cr, Fe and Co too low in energy beside many of their compounds, so one that has been made can seem unstable, most of all where that element is among its competing phases.", "In our tests r²SCAN made most magnetic metals' net moments too large, a few by over half. A weak moment can be several times too large, and even a large one may not be real."], "caution": "Some of these results are doubtful; see the notes after them.", "values": {"magnetic_order": "ferromagnetic", "kind_of_order_is_decided_in_this_method": false, "net_moment_μB_per_formula_unit": 0.06, "magnetisation_T": 0.026, "site_moments_μB": {"W": -0.07, "Cr": 0.16}, "spin_polarisation_at_fermi_level_percent": -37, "with_spin_orbit": {"net_spin_moment_μB_per_formula_unit": 0.03}, "without_it_on_the_same_k_points": {"net_spin_moment_μB_per_formula_unit": 0.05}, "list_of_orders": [{"order": "parallel spins (0.1 μB on Cr)", "energy_meV_per_magnetic_atom": 0}, {"order": "no moments", "energy_meV_per_magnetic_atom": 0.7}]}, "structure": {"cell": {"a": 3.011}, "sites": [["W", "1a", 0, 0, 0], ["Cr", "1b", 0.5, 0.5, 0.5]], "relaxed_in": "r²SCAN", "starting_structure": "a calculated one from the Alexandria database"}, "ground_state": {"method": "r²SCAN", "program": "dft", "energy_above_hull_meV_per_atom": 144}, "notes_on_the_results": {"notes": ["By their coarse meshes of k-points, the list's energies can be several meV off.", "The polarisation is averaged over about 0.1 eV, and is negative since it favours the minority spin.", "The magnetic order is undecided, since the lowest states are too close to rank with confidence. The values are for one of them. DFT often gives a metal weak moments that the real one lacks, so this one's may not be real.", "This is the lowest state found from ten collinear starts. The list's distances and energies, per Cr, are from rougher runs with fewer k-points, on the structure relaxed from parallel spins. With the two compared states relaxed and with the full k-points, the best other state lies 0.3 meV per Cr higher."]}}